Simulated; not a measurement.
{"step": "Mo((CH3)3CN)2Cl2* → Mo((CH3)3CN)2Cl* + Cl*", "covered_by": "Cl*, 12 in the cell, or 6.8 a nm²", "face": "Mo(110)", "about": "Part of a network of reactions for the thermal atomic layer deposition of Mo on itself. The slab was cut from the crystal at rev-vdW-DF2's lattice (a = 3.149 Å), and is 6.7 Å thick, with its lowest 50% of atoms held. In rev-vdW-DF2's tests of this slab with Cl, CO and an adatom, a finer k-mesh than the energies' moved an energy of adsorption by up to 0.03 eV (1.5%), a wider cell (where the site was the same) by 0.02 eV (0.8%), and more held layers by 0.02 eV (0.9%), where the percentages are of those energies' mean size. ", "method": "Plane-wave PAW DFT in our DFT code. rev-vdW-DF2 made the structures and vibrations, from starts that learned potentials proposed, and r²SCAN+rVV10, optB88-vdW and RPBE are single points on those structures. optB88-vdW is close kin to rev-vdW-DF2, so their agreement shows little. RPBE has no dispersion, so it binds large fragments too weakly, to the slab and to each other. A star marks what is adsorbed. Energies are electronic, with no zero-point energy unless they say so. PET-MAD ran with D3 dispersion. The slab is Mo100, with its lowest 50 atoms held, in a cell of 1.75 nm² by 27.5 Å, with a dipole correction. Its k-mesh is 2×2 shifted for structures and 3×3 for energies, which are extrapolated from a Gaussian smearing of 0.2 eV. Each energy had a search for lower electronic states. rev-vdW-DF2's also tested for a magnet, and the other methods have spin only where it found one. In a bond or a structure the slab's atoms are marked (s) and the layer's (l), and z is from the slab's highest atom under the layer alone. Atoms count as bonded within 1.22 times the sum of their covalent radii plus 0.1 Å, and hollows of different stacking aren't told apart. Wavenumbers are with the slab held still, so by the reduced mass the stretch of a bond to one of its atoms is too low, by up to about half where that atom is much the lighter. The layer is held still too, so the stretch of a heavy atom's bond to one of its light atoms can be several times too low. The layer's copies are spectators, and whatever the equation names is added to them. Every structure has that same count, which stay whole on the slab but are arranged anew, and its energy is taken against the layer alone, as its own search arranged it, which needn't be the lowest way. What is added can squeeze the spectators into the rest of a small cell, which can cost more than on a wide face at this coverage. Only a metal atom that is added, bare or in a complex, may bond to spectators, and not if one of its ligands is their like. Any other bond to one counts as another species, and so as another step. Whether such a layer would form, or last at a process's temperature, isn't tested here. Each reactant and product is at its lowest found, in a cell of its own with the whole layer. But Mo((CH3)3CN)2Cl2* was sought by landing the free molecule, so a lower form may lie behind a barrier. A path may pass through such a form, and the values still count from the given one.", "the_layer_alone_in_rev-vdW-DF2": {"copies_by_their_bonds": {"Cl to 3 Mo": 11, "Cl to 2 Mo": 1}}, "search": "The learned potential PET-MAD began 18 scans and 40 guesses with the bonds half made, tried tops in 80 further arrangements of the spectators, and refined the lowest. Another search began from a low pose of Mo((CH3)3CN)2Cl2* that DFT had relaxed. DFT tried only the lowest few paths, and a lower one may exist. Moves between sites, of the spectators too, are taken to be faster than the step.", "known_errors": ["Against 15 barriers of small molecules on Ru, Rh, Ir and NiAl, derived from measurements (three are those of functionals that match molecular beams, one of them RPBE), the mean absolute error was 0.41 eV (46% of the mean size) in rev-vdW-DF2, 0.50 (55%) in r²SCAN+rVV10, 0.35 (39%) in optB88-vdW and 0.16 (18%) in RPBE. On average rev-vdW-DF2 put the 7 from the gas 0.56 eV (77%) too low, the 5 splittings on the surface 0.29 eV (31%) too low and the 3 recombinations 0.28 eV (22%) too high. In rev-vdW-DF2, 29 differences between them of over 0.2 eV (0.87 on average) were 58% off, and 86% had the right sign. So rev-vdW-DF2 missed our pass mark (0.2 eV and 25%, with differences under 50% off and 85% right in sign). RPBE met it. Trends between faces are barely tested. No measured case had a halogen, a precursor or a large ligand, or was on Mo or a silicide.", "In all 26 whole reactions that were checked against tabulated enthalpies (of metal halides, carbonyls and RuO₄), all four methods put the way from the gaseous precursor to the film too far uphill, by a mean 1.6 to 1.9 eV a molecule (47% to 57% of the mean size). Their spread doesn't show this error, and how it's shared among the steps is unknown.", "That check is of clean faces. Among spectators only two values were checked, water's binding among O on Ru and CO's barrier to burning among O on Rh (with 0.44 of a layer, against the measured 0.5), and the mean absolute error was 0.18 eV (20% of the mean size) in rev-vdW-DF2, 0.33 (37%) in r²SCAN+rVV10, 0.18 (21%) in optB88-vdW and 0.27 (30%) in RPBE. These are too few for a pass.", "A lower arrangement may exist. A fragment that is no step's reactant has seldom had such a start.", "Of 161 random states and tops on covered faces, a search twice as long from another seed found one lower by over 0.1 eV for 29 (18%), by 1.12 eV at most, and only a higher one for 25. It found one for 1 of the 2 that had none.", "In 14 random cases with no spin in the narrower cells, VASP's r²SCAN+rVV10 gave the saddles' heights over their two ends within 0.008 eV of this program's on average (1.0% of their mean size), and 0.04 eV at worst."], "outcome": "The top is a saddle that was converged on DFT's forces, with a negative curvature along its mode. DFT relaxations from its two sides gave the structures before and after it. Those could stop at 0.05 eV/Å, so either may be a shelf and no true minimum. The Mo–Cl distance is already 3.13 Å in the minimum before this saddle, which is past what counts as a bond. ", "top_above_the_reactants_eV": {"covered": {"rev-vdW-DF2": 0.3, "r²SCAN+rVV10": 0.38, "optB88-vdW": 0.26, "RPBE": 0.21, "range": "0.17 eV, 59% of their mean size (0.12 eV without RPBE)"}, "clean": {"rev-vdW-DF2": 0.11, "r²SCAN+rVV10": 0.06, "optB88-vdW": 0.23, "RPBE": 0.56}}, "top_above_the_free_molecule_eV": {"covered": {"rev-vdW-DF2": -1.67, "r²SCAN+rVV10": -2.0, "optB88-vdW": -1.74, "RPBE": 1.97, "range": "3.97 eV, 215% of their mean size (0.33 eV without RPBE)", "signs": "differ, but only by RPBE's"}, "clean": {"rev-vdW-DF2": -5.42, "r²SCAN+rVV10": -6.06, "optB88-vdW": -5.31, "RPBE": -1.76}}, "rise_of_the_top_from_the_clean_face_eV": {"rev-vdW-DF2": 3.75, "r²SCAN+rVV10": 4.06, "optB88-vdW": 3.57, "RPBE": 3.73, "range": "0.49 eV, 13% of their mean size (0.49 eV without RPBE)", "signs": "agree"}, "entrance": "PET-MAD pressed the molecule through the layer onto the slab and lifted it off in several ways, and DFT relaxed only the highest point of the lowest one or two, with the height of its centre held and springs that keep its bonds from stretching far, which can raise it. A point whose layer then moved by over 0.8 Å is passed over, so the easiest way in may be lower. It lay 3.6 Å from the slab, and at 0.04 eV against the free molecule in rev-vdW-DF2. So no clear barrier over the gas was seen, but the potential may hide one further in.", "rates": {"about": "By transition-state theory, at kT/h over the highest in free energy of the top and the two sides, with no tunnelling, diffusion or count of equivalent paths. Where two fragments meet, a constant is per site, and is to be multiplied by both coverages. The adsorbate's atoms vibrate harmonically on a rigid slab, with imaginary modes and those under 50 cm⁻¹ raised to that, which understates the entropy of what is loosely bound. They leave out the layer's own vibrations and the entropy of its arrangements. The products apart have no energy here, so no rise to them is counted.", "°C": [200, 300, 400], "forward": {"rev-vdW-DF2_zero_point_change_to_the_top_eV": 0.0, "rev-vdW-DF2_prefactor_over_the_top_at_300_°C_per_s": "5.3e+12", "log10_rate_constant_per_s": {"rev-vdW-DF2": [9.5, 10.1, 10.5], "r²SCAN+rVV10": [8.7, 9.4, 9.9], "optB88-vdW": [9.9, 10.4, 10.8], "RPBE": [10.5, 10.9, 11.2], "range": [1.8, 1.5, 1.3], "range_without_RPBE": [1.2, 1.0, 0.9]}}, "from_the_gas": {"about": "Of an ideal gas that is trapped at every collision, and then either leaves or takes this step, on 15 sites a nm². It assumes a free way to where the path begins, which may be a ready hole in the layer, so the real chance may be orders of magnitude lower.", "collisions_per_site_and_s_at_10_Pa": [4600.0, 4200.0, 3900.0], "log10_chance_per_collision_if_the_way_in_is_free": {"rev-vdW-DF2": [0.0, 0.0, 0.0], "r²SCAN+rVV10": [0.0, 0.0, 0.0], "optB88-vdW": [0.0, 0.0, 0.0], "RPBE": [-30.6, -26.7, -24.0], "range": [30.6, 26.7, 24.0], "range_without_RPBE": [0.0, 0.0, 0.0]}}}, "in_rev-vdW-DF2": {"apart": {"Mo((CH3)3CN)2Cl2*": "Mo to 4 Mo; N to 1 Mo; Cl to 3 Mo; Cl to 1 Mo"}, "along_the_path": {"before": {"eV_against_the_top_on_the_structures_mesh": -0.31, "parting_Mo1–Cl30_Å": 3.13, "bonded": "Mo to 4 Mo; N to 1 Mo; Cl to 3 Mo; Cl to 1 Mo"}, "top": {"eV_against_the_top_on_the_structures_mesh": 0.0, "parting_Mo1–Cl30_Å": 3.65, "bonded": "Mo to 4 Mo; N to 1 Mo; Cl to 2 Mo; Cl to 1 Mo"}, "after": {"eV_against_the_top_on_the_structures_mesh": -0.05, "parting_Mo1–Cl30_Å": 4.41, "bonded": "Mo to 4 Mo; N to 1 Mo; Cl to 3 Mo; Cl to 1 Mo"}}, "at_the_top": {"bonds_to_the_slab_Å": {"Mo1–Mo(s)": [2.69, 2.86, 3.07, 3.2], "N15–Mo(s)": [2.11], "Cl30–Mo(s)": [2.42, 2.53], "Cl31–Mo(s)": [2.55]}, "own_bonds_Å": {"C2–C6": 1.54, "C6–C7": 1.54, "C6–C11": 1.54, "Mo1–N15": 1.91, "C6–N15": 1.51, "C16–C20": 1.54, "C20–C21": 1.54, "C20–C25": 1.54, "Mo1–N29": 1.77, "C20–N29": 1.46, "Mo1–Cl31": 2.34}, "bader_charge_e": -0.96, "bader_charges_e": {"Mo1": 1.41, "C2": 0.03, "C6": 0.31, "C7": 0.02, "C11": 0.01, "N15": -1.07, "C16": 0.02, "C20": 0.37, "C21": 0.03, "C25": 0.03, "N29": -1.02, "Cl30": -0.56, "Cl31": -0.54}, "work_function_eV": {"the_layer_alone": 4.7, "with_it": 4.31}, "wavenumbers_cm-1": "10i 50 57 68 95 104 109 125 134 144 155 172 176 186 189 196 226 236 257 259 265 268 284 295 318 329 352 362 372 411 432 472 506 512 522 559 598 785 792 873 894 895 900 918 930 960 1003 1006 1009 1013 1090 1132 1170 1177 1181 1184 1196 1335 1338 1339 1343 1369 1372 1415 1418 1425 1429 1430 1434 1437 1439 1443 1447 1460 1465 2914 2942 2949 2951 2954 2957 2990 3013 3015 3017 3022 3022 3026 3032 3053 3058 3078 3094", "to_the_nearest_spectators_Å": ["H4–Cl(l) 2.48", "H4–Cl(l) 2.58", "H13–Cl(l) 2.75"], "structure_Å": "Mo1 0.00 0.00 2.29; C2 2.54 1.83 4.11; H3 2.86 2.40 5.00; H4 3.36 1.83 3.39; H5 2.37 0.79 4.41; C6 1.25 2.45 3.55; C7 0.20 2.30 4.66; H8 0.15 1.27 5.02; H9 -0.80 2.59 4.30; H10 0.48 2.95 5.49; C11 1.38 3.96 3.31; H12 1.60 4.20 2.27; H13 0.44 4.47 3.56; H14 2.17 4.40 3.94; N15 0.88 1.70 2.30; C16 -2.89 -1.81 4.50; H17 -3.52 -1.55 3.64; H18 -3.55 -1.95 5.37; H19 -2.40 -2.77 4.29; C20 -1.87 -0.70 4.82; C21 -2.64 0.52 5.35; H22 -3.30 0.94 4.58; H23 -3.26 0.21 6.21; H24 -1.96 1.31 5.69; C25 -0.89 -1.23 5.88; H26 -0.32 -2.08 5.49; H27 -1.45 -1.56 6.77; H28 -0.18 -0.45 6.19; N29 -1.08 -0.34 3.65; Cl30 -1.52 -3.30 1.95; Cl31 1.92 -1.32 2.51; Mo(s) -0.81 -0.93 -0.11; Mo(s) -1.72 1.55 0.07; Mo(s) 1.81 -0.93 -0.01; Mo(s) 1.03 1.66 0.20; Mo(s) -2.74 -3.38 -0.15; Mo(s) 0.02 -3.52 -0.04; Cl(l) 4.04 3.57 1.75; Cl(l) 4.99 0.59 1.83; Cl(l) 0.18 6.74 2.03"}}, "notes": ["On the clean face, the Mo–Cl distance is already 3.14 Å in the minimum before the saddle, which is past what counts as a bond. ", "In RPBE the reactant lies above the free molecule at this structure, so barriers and rates from that state mean little there."], "doubts": ["Some of these results are doubtful; see the notes after them."], "notes_on_the_results": {"doubts": ["In Mo((CH3)3CN)2Cl2* one Mo–Cl bond is 2.96 Å, against another's 2.37, so that ligand has nearly left.", "In rev-vdW-DF2 1 of 5 starts of Mo((CH3)3CN)2Cl2* on the clean face didn't stay as they were. The lowest of those became Mo((CH3)3CN)2Cl* + Cl*, 0.01 eV below the given state, which may be short-lived.", "On PET-MAD 58 of 112 starts of Mo((CH3)3CN)2Cl2* on the clean face broke up, so it may split as it lands. Its state is only the lowest that stayed whole."]}, "run_times": ["a search for a fragment's layers with the learned potential PET-MAD (125 atoms): 3,703 s on 16 vCPUs (Intel Xeon).", "anneals by molecular dynamics, and relaxations with a learned potential, and not DFT (112 atoms): 143 s on one shared H100.", "relaxations with a learned potential, and not DFT (112 atoms): 2 s on one shared H100.", "rev-vdW-DF2 relaxation of a slab in our DFT code, 4 runs (112 atoms): 140 to 369 s each on 16 vCPUs (AMD EPYC, Intel Xeon).", "rev-vdW-DF2 single point on a slab in our DFT code, with a search for lower electronic states, 2 runs (112 atoms): 100 to 813 s each on 16 vCPUs (AMD EPYC, Intel Xeon).", "a search for a fragment's poses with the learned potential PET-MAD (131 atoms): 2,173 s on 16 vCPUs (AMD EPYC).", "a search for a step's saddles with the learned potential PET-MAD, 3 runs (131 to 143 atoms): 1,099 to 3,314 s each on 16 vCPUs (AMD EPYC, Intel Xeon).", "a search for a fragment's poses among spectators with the learned potential PET-MAD (143 atoms): 1,896 s on 16 vCPUs (Intel Xeon).", "rev-vdW-DF2 search for a saddle and its ends in our DFT code, with the learned potential PET-MAD choosing the steps, 3 runs (143 atoms): 1,137 to 3,803 s each on 16 vCPUs (AMD EPYC, Intel Xeon).", "a run of our DFT code that needed more memory, 2 runs (112 to 143 atoms): 412 to 932 s each on 16 vCPUs (Intel Xeon).", "rev-vdW-DF2 single point on a slab in our DFT code, with a search for lower electronic states, 2 runs (112 to 143 atoms): 323 to 616 s each on 32 vCPUs (AMD EPYC, Intel Xeon).", "r²SCAN+rVV10 single point on a slab in our DFT code, with a search for lower electronic states, 2 runs (112 to 143 atoms): 820 to 969 s each on 16 vCPUs (Intel Xeon).", "optB88-vdW single point on a slab in our DFT code, with a search for lower electronic states, 2 runs (112 to 143 atoms): 95 to 206 s each on 16 vCPUs (AMD EPYC, Intel Xeon).", "RPBE single point on a slab in our DFT code, with a search for lower electronic states, 2 runs (112 to 143 atoms): 142 to 325 s each on 16 vCPUs (Intel Xeon).", "rev-vdW-DF2 force constants of an adsorbate by finite differences in our DFT code, 6 runs (143 atoms): 1,800 to 2,423 s each on 16 vCPUs (Intel Xeon)."]}